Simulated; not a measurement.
{"formula": "WTe2", "space_group": "Pmn2_1", "property": "dilute substitutional solute", "of": {"solute": "Si"}, "method": {"name": "r²SCAN+rVV10 supercell, relaxed in a fixed cell and corrected for its strain", "program": "dft", "known_error": "In pure non-magnetic metals, plain r²SCAN missed 22 measured heats of solution by 0.13 eV on average and up to 0.5, 32 changes of volume by 0.6 Å³ and up to 3.8, with transition metals' the worst, and 18 bindings with a vacancy by 0.07 eV and up to 0.2, and all three heats at saturation were 0.3 to 0.7 eV too high; no compound was checked."}, "notes": ["One atom of Si took the place of one of Te or W in a supercell of 48 atoms that repeats every 9.4 Å, and the atoms were relaxed in the fixed cell. Each of six unlike sites was calculated.", "No site between the atoms was calculated. Each relaxation kept its starting symmetry, so a lower form with less would have been missed. Zero-point motion and the entropy of vibrations are left out.", "An element's sites are numbered in the order in which the structure lists them.", "The values leave out spin–orbit coupling."], "caution": "Some of these results are doubtful; see the notes after them.", "values": {"replaces": "Te", "site": ["Te", "2a", 0, 0.1921, 0.3914], "heat_of_solution_from_its_element_eV": 0.78, "chemical_potential_of_the_replaced_atom_for_that_heat_from_its_element_eV": -0.17, "heat_of_solution_at_saturation_eV": 1.28, "change_of_volume_Å3_per_solute_atom": -0.2}, "structure": {"cell": {"a": 3.5, "b": 6.278, "c": 14.383}, "sites": [["W", "2a", 0, 0.0565, 0], ["W", "2a", 0, 0.5882, 0.4853], ["Te", "2a", 0, 0.1921, 0.3914], ["Te", "2a", 0, 0.3144, 0.8481], ["Te", "2a", 0, 0.6603, 0.0938], ["Te", "2a", 0, 0.8453, 0.6371]], "relaxed_in": "r²SCAN+rVV10", "starting_structure": "a calculated one from the Materials Project"}, "ground_state": {"method": "r²SCAN+rVV10", "program": "dft", "energy_above_hull_meV_per_atom": 0, "magnetic_order": "none"}, "notes_on_the_results": {"notes": ["Its heat of solution on Te1 is 0.78 eV, counted from Si (space group Fd-3m). That is for the growth of the host that favours the solute most, with a chemical potential, counted from the element at 0 K, of −0.17 eV for Te, in equilibrium with elemental W. It would be 0.78 eV on Te3, 1.78 eV on W1, 1.78 eV on W2, 1.90 eV on Te2 and 1.90 eV on Te4, in the growth that favours each. So those differences aren't site preferences. In a growth in which the host is poorest in Te, the Si prefers the site of Te1 to that of W2 by 1.35 eV. In a growth in which the host is poorest in W, the Si prefers the site of Te1 to that of W2 by 0.83 eV. At saturation the heat on Te1 is 1.28 eV, with chemical potentials, counted from the elements at 0 K, of −0.33 eV for Si and 0.00 eV for Te, in equilibrium with solid WSi₂ from the Materials Project. The higher that is, the less dissolves.", "Relaxing moves the nearest atoms: 3 W by between 0.15 Å inwards and 0.15 Å outwards. By the cell's stress and the host's bulk modulus, each atom of Si would hardly change the crystal's volume, by −0.2 Å³. No moment was put on the solute.", "Only the neutral solute was calculated. The host's bands only touch or overlap slightly, so the real crystal may have a gap, and a charged solute may then cost less.", "The remaining notes are on the crystal's structure and ground state.", "The ground state's bands, in r²SCAN+rVV10, touch or overlap only slightly, and that functional can close a real gap."]}, "run_times": {"this_property": ["Choice of a supercell: 2 s on 16 vCPUs (AMD EPYC).", "r²SCAN+rVV10 single point, 19 runs: from 22 s (12 atoms, 432 k-points) to 3.0 min (48 atoms, 108 k-points) on 16 vCPUs (AMD EPYC), summing to 33 min.", "r²SCAN+rVV10 relaxation in a fixed cell, 12 runs (48 atoms, 16 k-points): from 51 s (6 steps) to 1.9 min (10 steps) on 16 vCPUs (AMD EPYC), summing to 15 min.", "Together these used 13 vCPU-hours.", "Its runs, timed or not, include those on the perfect crystal, but not any shared ones behind its elements' energies and its competing phases."]}}